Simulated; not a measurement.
{"formula": "FeO", "space_group": "R-3m", "property": "sound speeds, the Debye temperature, and rough estimates of the thermal conductivity", "method": {"name": "Christoffel's equation for sound, starting from the crystal as relaxed in r²SCAN", "program": "dft", "in_general": "The elastic constants, from strained cells in the ground state's own method, give the speeds and the Debye temperature. Cahill's model gives the conductivity of a glass, and Slack's formula a rough one for the crystal, with no scattering calculated and the anharmonicity guessed from Poisson's ratio. In our test on 51 measured crystals, with r²SCAN's elastic constants, Slack's was typically off by a factor of 2.6, either way. The ground state's own program gives the stresses. Our own scripts fit the elastic constants to them, and apply the published formulas.", "caveats": ["The ground state's runs didn't search the filling of the open d or f shell, so a state of lower energy, perhaps with a gap, may have been missed.", "Real wüstite lacks some of its Fe. This is ideal FeO, starting from the slightly rhombohedral cell that was measured at 10 K."]}, "values": {"longitudinal_sound_speed_of_a_polycrystal_in_km/s": null, "shear_sound_speed_of_a_polycrystal_in_km/s": null, "Debye_mean_of_the_sound_speeds_in_km/s": null, "highest_sound_speed_in_any_direction_in_km/s": null, "lowest_sound_speed_in_any_direction_in_km/s": null, "acoustic_impedance_of_a_polycrystal_in_MRayl": null, "Debye_temperature_from_the_elastic_constants_in_K": null, "least_lattice_thermal_conductivity_at_300_K_by_Cahill's_model_in_W/(m_K)": null, "lattice_thermal_conductivity_at_300_K_by_Slack's_formula_in_W/(m_K)": null}, "structure": {"cell": {"a": 3.066, "c": 7.195}, "sites": [["Fe", "3a", 0, 0, 0], ["O", "3b", 0, 0, 0.5]], "relaxed_in": "r²SCAN", "starting_structure": "a measured one from the Crystallography Open Database"}, "notes_on_the_results": {"notes": ["Sound, from the elastic constants by the DFT code's r²SCAN: not settled, since a strained cell's calculation failed."]}, "run_times": {"this_calculation": ["r²SCAN relaxation in a fixed cell for the elastic constants, 6 runs (8 atoms, 3,703 k-points, spin-polarised): from 2.6 min (4 steps) to 22 min (5 steps) on 16 vCPUs, summing to 75 min.", "r²SCAN relaxation in a fixed cell for the elastic constants, with its SCF unconverged, 9 runs (8 atoms, 3,703 k-points, spin-polarised): 4.3 to 19 min each on 16 vCPUs, summing to 98 min.", "Together these used 46 vCPU-hours."]}}